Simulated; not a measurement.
{"film": "amorphous InGaZnO₄", "defect": "an oxygen vacancy", "method": "Plane-wave PAW DFT in VASP 6.6.1, with the potentials In_d, Ga_d_GW, Zn, O and H, at 450 eV, in a periodic amorphous cell of about 72 metal atoms, made self-consistent at the one k-point (¼, ¼, ¼). Each run begins with a rough one in PBEsol, which in a charged cell gives a BRMIX warning, as it starts from neutral atoms. Every run is a single point at a structure that r²SCAN relaxed in our DFT code, in a cell that a learned potential had quenched. A defect's structure is a minimum from a search about one site. It needn't be the lowest there, nor its charge the stable one. The cell has one defect for about 100 O, and a uniform background cancels any charge. Its O are matched to the perfect film's by the least movement, which also names any vacant site, and a distance from the defect is from the nearest of that site and its H. r²SCAN and LAK are meta-GGAs, and HSE06 is a screened hybrid. A shift is a core electron's binding energy, as XPS sees it, less its element's mean in the perfect cell. An initial-state shift has no hole, and is that of the depth of r²SCAN's 1s level, for the metals too. A shift with the hole comes from the cost in total energy of taking an electron from one atom's O 1s, In 3d, Ga 2p or Zn 2p shell and out of the cell, while the valence electrons relax, without spin, and the atoms and the other core electrons are held. That cost less the 1s level's depth is set against its mean over eight O, or two atoms of that metal, drawn at random from the perfect cell, and the difference is added to the initial-state shift. A defect's cell is aligned with the perfect one on the levels of the half of the atoms that lie furthest from the defect. The atoms described are any hydroxyl's O, the nearest metal to any H on metal and, where electrons are trapped, the nearby metal or pair of metals whose spheres gain most s electrons in r²SCAN. Beside an H, those must also match the metals that hold the electrons in our DFT code. If that leaves no O or no metal, the most changed one is added, which is that within 4 Å whose 1s level the defect moves most, up or down. In, Ga and Zn count as bonded to O within 2.65, 2.35 and 2.5 Å, and to H within 2.45, 2.2 and 2.25, and H to O within 1.3.", "film's_making": "The film is modelled by 8 cubic, periodic and stoichiometric cells of 168 atoms, with no surface and no hydrogen of their own. A learned potential cooled each from a melt, at 10 K/ps from 1,900 to 700 K, at no pressure. r²SCAN relaxed the cells to zero pressure, though a cube keeps a shear stress of about 1 GPa, and aged them: it put a vacancy (neutral, and +2) or a proton at each O, or a hydride beside each metal atom, relaxed, undid that and relaxed again, and kept any form that was over 0.04 eV lower with no O–O or metal–metal bond. A wider search can still find lower ones. A sputtered or ALD film isn't made so, and its structure may differ.", "known_errors": "An initial-state shift can have the wrong sign beside a defect: in our first 450 or so defects, r²SCAN's hole added 0.4 to 1.0 eV at a hydroxyl, and took 0.3 to 1.0 eV from a metal with trapped electrons, 0.2 ± 0.1 from a hydride's metal and 0.1 ± 0.2 from an O beside a vacancy. Beside a charged defect that was alone, with no free carriers, the shifts would be roughly 0.2 eV higher for each positive charge and lower for each negative one, which can be 100% of them, and that isn't added. The few drawn atoms leave the zero of the shifts with a hole unsure by about 0.04 eV, or 8% of a shift of 0.5 eV. In five defects' cells, a cutoff of 600 eV or four k-points moved r²SCAN's shifts by at most 0.01 eV, or 2% of their mean size. Between gases, such shifts were within about 5% of those of PySCF with all electrons, though each metal had only two or three gases. No larger cell was tried, and no second code has repeated a film.", "lab_check": "Against hydroxyls' measured O 1s shifts in eight crystalline hydroxides and oxyhydroxides, r²SCAN's were 14% (0.16 eV) off on average, mostly too small, which passes our bar of 25%. LAK's and HSE06's were 12% off. In amorphous InGaZnO₄, ZnGa₂O₄ and ZnAl₂O₄, seven separations of O 1s from a metal's line, less the same in that metal's own oxide, were 92% (0.23 eV) off in r²SCAN, which misses that bar, though the sources themselves scatter by 0.1 to 0.3 eV. The shifts of metal–metal bonds in GaSe and InSe had the right sign and were 33% too small, but are too few for a test. No shift at a vacancy or a hydride was checked.", "series": "XPS shifts: oxygen vacancies in amorphous InGaZnO₄", "cell": {"name": "cell 2, site 134", "atoms_with_no_defect": "In24 Ga24 Zn24 O96", "side_Å": 12.93, "film's_density_g/cm³": 5.84}, "charge": "0", "metals_about_the_vacant_site_in_the_perfect_film": "In3Zn", "atoms_within_4_Å_of_the_defect_or_described_below,_by_their_numbers_in_this_cell,_xyz_in_Å": "the vacant site: 0.00 0.00 0.00; In 16: -0.41 1.23 -0.20; In 0: -1.42 -1.34 -0.87; Zn 54: 1.63 -0.56 -1.37; O 88: 0.90 1.81 1.40; O 80: 0.68 -2.28 -0.80; O 106: 0.79 1.28 -2.02; In 9: 0.84 0.15 2.78; O 133: 1.76 -1.39 1.89; O 151: -2.88 -0.31 0.44; Ga 45: 0.75 -2.67 1.02; O 90: -1.08 -2.43 1.31; O 156: -1.24 0.37 2.79; O 96: -2.14 2.00 -1.13; O 161: 3.14 0.18 -0.46; O 81: -1.67 -0.63 -3.06; Zn 70: -0.42 0.91 -3.47; In 22: 3.01 1.81 0.92; In 14: -2.59 -1.19 2.44; Ga 46: -3.71 0.97 -0.60", "about_this_form": ["In r²SCAN this form's highest filled level lies 0.3 to 0.7 eV under the conduction edge. "], "atoms": [{"line": "O 1s of atom 106", "is": "the most changed O within 4 Å", "neighbours_(and_how_many_O_each_metal_has)": "Ga at 1.91 Å (4 O), Zn at 1.93 Å (4 O), Zn at 2.13 Å (4 O), In at 2.18 Å (3 O)", "from_the_defect_Å": 2.52, "in_the_perfect_film": "Ga at 1.87 Å (4 O), Zn at 1.90 Å (4 O), In at 2.10 Å (5 O)", "moved_from_there_Å": 0.34, "initial-state_shift_in_r²SCAN_eV": 0.36, "of_which_the_change_from_the_perfect_film_eV": 0.57, "shift_with_the_hole_eV": {"r²SCAN": 0.29, "LAK": 0.25, "HSE06": 0.26}}, {"line": "In 3d of atom 16", "is": "a metal with a share of the trapped electrons", "neighbours": "O at 2.11, 2.15 and 2.18 Å; nearest metal In at 2.84 Å", "from_the_defect_Å": 1.31, "in_the_perfect_film": "O at 2.10, 2.10, 2.13, 2.15 and 2.20 Å; nearest metal In at 3.24 Å", "moved_from_there_Å": 0.92, "s_electrons_gained_in_r²SCAN": 0.17, "initial-state_shift_in_r²SCAN_eV": 0.7, "of_which_the_change_from_the_perfect_film_eV": 0.7, "shift_with_the_hole_eV": {"r²SCAN": 0.02, "LAK": 0.0, "HSE06": 0.0}}, {"line": "In 3d of atom 0", "is": "a metal with a share of the trapped electrons", "neighbours": "O at 2.05, 2.22, 2.31, 2.32 and 2.47 Å; nearest metal In at 2.84 Å", "from_the_defect_Å": 2.14, "in_the_perfect_film": "O at 2.06, 2.11, 2.14, 2.27, 2.33 and 2.54 Å; nearest metal Zn at 3.08 Å", "moved_from_there_Å": 0.06, "s_electrons_gained_in_r²SCAN": 0.09, "initial-state_shift_in_r²SCAN_eV": 0.36, "of_which_the_change_from_the_perfect_film_eV": 0.45, "shift_with_the_hole_eV": {"r²SCAN": -0.24, "LAK": -0.26, "HSE06": -0.31}}], "other_atoms_within_4_Å": {"columns": "the atom (and its neighbours), its distance from the defect in Å, its initial-state shift in r²SCAN, and the change in that from the perfect film, in eV", "rows": ["Zn 54 (4 O) 2.20 0.38 0.40", "O 88 (In4) 2.46 0.69 0.41", "O 80 (InGaZn2) 2.52 0.57 0.48", "In 9 (5 O) 2.91 0.68 0.41", "O 133 (InGaZn) 2.93 0.29 0.27", "O 151 (In2Ga) 2.93 -0.15 0.26", "Ga 45 (4 O) 2.95 0.18 0.22", "O 90 (In3Ga) 2.97 0.29 0.18", "O 156 (In3) 3.08 -0.01 0.10", "O 96 (InGa2) 3.13 0.21 0.09", "O 161 (InGaZn) 3.18 -0.35 0.04", "O 81 (In2GaZn) 3.54 0.52 0.04", "Zn 70 (4 O) 3.61 0.61 0.22", "In 22 (6 O) 3.63 -0.04 0.07", "In 14 (6 O) 3.75 0.20 0.16", "Ga 46 (5 O) 3.88 0.16 0.04"]}, "initial-state_shifts_in_r²SCAN_of_the_cell's_95_O": {"mean_change_from_the_perfect_film_of_the_10_within_4_Å_eV": 0.24, "greatest_eV": {"here": 0.96, "at_the_same_sites_in_the_perfect_film": 0.64}, "number_over_+0.8_eV": {"here": 2, "at_the_same_sites_in_the_perfect_film": 0}}, "mean_seconds_for_one_hole_on_16_vCPUs,_with_the_last_two_starting_from_r²SCAN's_orbitals": {"the start in PBEsol": 299, "r²SCAN": 484, "LAK": 617, "HSE06": 2745}, "run_times": ["r²SCAN ground state, with core levels and field gradients, in VASP, 2 runs (167 to 168 atoms): 548 to 1,333 s each on 16 vCPUs (AMD EPYC, Intel Xeon).", "single points with a core hole in r²SCAN, then LAK, then HSE06, in VASP, 3 runs (167 atoms): 2,994 to 4,825 s each on 16 vCPUs (AMD EPYC, Intel Xeon).", "LAK ground state, with core levels and field gradients, in VASP (167 atoms): 967 s on 16 vCPUs (AMD EPYC).", "HSE06 ground state, with core levels and field gradients, in VASP (167 atoms): 2,962 s on 16 vCPUs (AMD EPYC)."]}